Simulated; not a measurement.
{"formula": "Cu2InSn", "space_group": "Pmm2", "property": "electric field gradients and quadrupole couplings", "method": {"name": "r²SCAN", "program": "dft", "known_error": "In our tests on 74 crystals, 83 quadrupole couplings of various elements lay typically 10% from the measured ones, and within 25% four times in five, though small ones can be far off."}, "notes": ["The gradients are for atoms at rest. Vzz is the tensor's principal value of largest size. A coupling is the size of eQVzz/h, for the isotope's tabulated quadrupole moment Q (Stone, IAEA, INDC(NDS)-0833, 2021). A site's number counts its element's sites in the structure's order.", "Spin–orbit coupling is left out, which can move the gradients at and beside In and Sn. In our tests it moved some heavy elements' by next to nothing, and Bi's in Bi₂Se₃ by over half.", "The remaining notes are on the crystal's structure and ground state.", "r²SCAN puts grey tin, the reference for Sn, about 0.1 eV per atom too far below white tin, the metal (against the real difference in Mehl et al., arXiv:2010.07168). So a metal's formation energy can be about 0.1 eV too high for each Sn atom, as our fit to measured intermetallics also finds, with a wide scatter. That changes its energy above the hull only where elemental Sn is a competing phase."], "caution": "Some of these results are doubtful; see the notes after them.", "values": {"sites": {"Cu1": {"Vzz_1e21_V_per_m2": -2.09, "asymmetry": 0.7, "Vzz_axis": "along c", "isotope": "63Cu", "quadrupole_coupling_size_MHz": 11.1, "highest_NQR_line_MHz": 6.01}, "Cu2": {"Vzz_1e21_V_per_m2": 1.87, "asymmetry": 0.84, "Vzz_axis": "along a", "isotope": "63Cu", "quadrupole_coupling_size_MHz": 9.95, "highest_NQR_line_MHz": 5.53}, "Cu3": {"Vzz_1e21_V_per_m2": 1.71, "asymmetry": 0.97, "Vzz_axis": "along a", "isotope": "63Cu", "quadrupole_coupling_size_MHz": 9.09, "highest_NQR_line_MHz": 5.21}, "Cu4": {"Vzz_1e21_V_per_m2": -2.28, "asymmetry": 0.59, "Vzz_axis": "at 28° to its shortest bond (to Cu)", "isotope": "63Cu", "quadrupole_coupling_size_MHz": 12.1, "highest_NQR_line_MHz": 6.41}, "In1": {"Vzz_1e21_V_per_m2": -10.6, "asymmetry": 0.11, "isotope": "115In", "quadrupole_coupling_size_MHz": 198, "highest_NQR_line_MHz": 33.0}, "In2": {"Vzz_1e21_V_per_m2": -11.3, "asymmetry": 0.17, "isotope": "115In", "quadrupole_coupling_size_MHz": 211, "highest_NQR_line_MHz": 35.1}, "In3": {"Vzz_1e21_V_per_m2": -10.3, "asymmetry": 0.26, "isotope": "115In", "quadrupole_coupling_size_MHz": 193, "highest_NQR_line_MHz": 31.9}, "Sn1": {"Vzz_1e21_V_per_m2": 33.6, "asymmetry": 0.01}, "Sn2": {"Vzz_1e21_V_per_m2": 34.1, "asymmetry": 0.03}, "Sn3": {"Vzz_1e21_V_per_m2": -6.93, "asymmetry": 0.11}}}, "structure": {"cell": {"a": 4.52, "b": 5.333, "c": 9.28}, "sites": [["Cu", "1a", 0, 0, 0], ["Cu", "1b", 0, 0.5, 0.4972], ["Cu", "2g", 0, 0.2479, 0.7495], ["Cu", "2g", 0, 0.2498, 0.2492], ["In", "1c", 0.5, 0, 0.1667], ["In", "1c", 0.5, 0, 0.8354], ["In", "1d", 0.5, 0.5, 0.3307], ["Sn", "1a", 0, 0, 0.4973], ["Sn", "1b", 0, 0.5, 0.0007], ["Sn", "1d", 0.5, 0.5, 0.6646]], "relaxed_in": "r²SCAN", "starting_structure": "a calculated one, made by putting other elements into a structure from the Materials Project or the Crystallography Open Database and relaxing it with the learned potential PET-OMat"}, "ground_state": {"method": "r²SCAN", "program": "dft", "energy_above_hull_meV_per_atom": 64, "magnetic_order": "none"}, "notes_on_the_results": {"notes": ["At Cu1, a coarser mesh of k-points changes the gradient by 9%.", "At Cu2, a coarser mesh of k-points changes the gradient by 9%.", "At Cu3, a coarser mesh of k-points changes the gradient by 5%.", "At Cu4, a coarser mesh of k-points changes the gradient by 6%.", "By Löwdin's projections, Cu1's d orbitals hold 9.74 electrons, and dxy + dx²−y² − (dxz + dyz)/2 − dz² is −0.02, with z along the axis of Vzz; Cu2's d orbitals hold 9.75 electrons, and dxy + dx²−y² − (dxz + dyz)/2 − dz² is +0.01, with z along the axis of Vzz; Cu4's d orbitals hold 9.74 electrons, and dxy + dx²−y² − (dxz + dyz)/2 − dz² is −0.03, with z along the axis of Vzz. These counts move charge from anions to cations, so they compare only between sites with like neighbours, and to about 0.03 electron. A positive imbalance makes Vzz more positive, but uneven p orbitals, which aren't counted, often outweigh it.", "At In1, In2, In3, Sn1, Sn2 and Sn3, a coarser mesh of k-points may change the gradient by up to a quarter, or by 0.04 × 10²¹ V/m² where it is small.", "Where the asymmetry is near 1, Vzz's sign and axis say little.", "The remaining notes are on the crystal's structure and ground state.", "Another structure of this formula, one from Alexandria in space group Pmmn, lies 36 meV per atom below the crystal."]}, "run_times": {"this_property": ["r²SCAN single point with electric field gradients (12 atoms, 800 k-points): 62 s on 16 vCPUs (Intel Xeon).", "r²SCAN single point with electric field gradients (12 atoms, 392 k-points): 1.9 min on 4 vCPUs (Intel Xeon).", "r²SCAN single point (12 atoms, 392 k-points): 2.9 min on 4 vCPUs (Intel Xeon).", "Together these used 36 vCPU-minutes."]}}